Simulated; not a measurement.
{"formula": "HfCrGe", "space_group": "Pnma", "property": "magnetic ground state among collinear orders", "method": {"name": "r²SCAN", "program": "dft", "known_error": "On metals of V to Ni other than oxides and halides in our tests, it told rightly whether a magnet has a net moment or is an antiferromagnet in 82 of 96, made strong magnets' net moments 14% too large on average, and gave moments to 13 of 22 that have no magnetic order. Its competing phases and elements may have used any of our builds. Put on one zero, their energies agreed within 0.13 meV per atom in nine of ten, but about one magnetic run in fifty ended in another state."}, "notes": ["The moments are spins alone, and a site's is that within a sphere whose radius is about 0.4 of its atom's shortest bond.", "The values with spin–orbit coupling rest on a further run, with no atom moved and the spins started along c. All the others leave it out.", "r²SCAN puts the magnetic metals Cr, Fe and Co too low in energy beside many of their compounds, so one that has been made can seem unstable, most of all where that element is among its competing phases.", "Plain r²SCAN's moments in the antiferromagnetic metals that we tested were about right where the measured ones are large, but 1 to 2 μB too high where those are about 2 μB or less. Plain r²SCAN also gives moments, small or large, to many metals that have no magnetic order.", "r²SCAN's large moments on Cr made several metals' volumes over 5% too large in our tests."], "caution": "Some of these results are doubtful; see the notes after them.", "values": {"magnetic_order": "antiferromagnetic", "kind_of_order_is_decided_in_this_method": true, "net_moment_μB_per_formula_unit": 0.0, "site_moments_μB": {"Hf": [0.14, -0.14], "Cr": [2.83, -2.83]}, "with_spin_orbit": {"sizes_of_spin_moments_μB": {"Cr": 2.82}}, "without_it_on_the_same_k_points": {"sizes_of_spin_moments_μB": {"Cr": 2.83}}, "list_of_orders": [{"order": "the ground state's order (spins opposed in all of the Cr–Cr pairs at 2.88 Å, none at 4.47 Å and none at 5.94 Å)", "energy_meV_per_magnetic_atom": -181}, {"order": "spins opposed in all of the Cr–Cr pairs at 2.88 Å, half at 4.47 Å and half at 5.94 Å", "energy_meV_per_magnetic_atom": -148}, {"order": "spins opposed in all of the Cr–Cr pairs at 2.88 Å, all at 4.47 Å and all at 5.94 Å", "energy_meV_per_magnetic_atom": -103}, {"order": "spins opposed in half of the Cr–Cr pairs at 2.88 Å, all at 4.47 Å and none at 5.94 Å", "energy_meV_per_magnetic_atom": -84}, {"order": "parallel spins", "energy_meV_per_magnetic_atom": 0}]}, "structure": {"cell": {"a": 6.71, "b": 3.737, "c": 7.973}, "sites": [["Hf", "4c", 0.036, 0.25, 0.1695], ["Cr", "4c", 0.1304, 0.25, 0.5581], ["Ge", "4c", 0.2587, 0.25, 0.8621]], "relaxed_in": "r²SCAN", "starting_structure": "a calculated one from the Alexandria database"}, "ground_state": {"method": "r²SCAN", "program": "dft", "energy_above_hull_meV_per_atom": 12}, "notes_on_the_results": {"notes": ["By their coarse meshes of k-points, the list's energies can be several meV off.", "The crystal lies 12 meV per atom above another structure of this formula, one from our own calculations in space group I4/mmm.", "Spins are opposed in all of the Cr–Cr pairs at 2.72 Å and in none at 3.74 Å. The spins form alternating (010) layers, 1.9 Å apart.", "This is the lowest state found from 13 collinear starts. The list's distances and energies, per Cr, are from rougher runs with fewer k-points, on the structure relaxed from parallel spins. With the two compared states relaxed and with the full k-points, this state lies 229 meV per Cr below parallel spins. The list leaves out further states, from −73 up."]}}